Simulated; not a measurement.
{"step": "Cu(Cp)* + H* → Cu* + CpH*", "abbreviations": {"CpH": "cyclopentadiene, C5H6", "Cp": "cyclopentadienyl, C5H5"}, "face": "η₂-CuAl(001)", "about": "Part of a network of reactions for the thermal atomic layer deposition of CuAl on itself. The slab was cut from the crystal at rev-vdW-DF2's lattice (a = 12.064, b = 4.085, c = 6.914 Å), and is 11.3 Å thick, with its lowest 70% of atoms held and Al and Cu outermost. That cell is monoclinic, with β = 124.9°. In rev-vdW-DF2 it had the lowest surface energy of 43 endings of 6 low-index faces that aren't polar, each in its smallest cell, at chemical potentials midway between those of the film's equilibria with its two neighbouring solids. In rev-vdW-DF2's tests of this slab with Cl, CO and an adatom, a finer k-mesh than the energies' moved an energy of adsorption by up to 0.02 eV (1.6%), a wider cell (where the site was the same) by 0.01 eV (1.1%), and more held layers by 0.05 eV (3.6%), where the percentages are of those energies' mean size. The film is taken to be this form of the crystal, though it may grow in another, or be amorphous.", "method": "Plane-wave PAW DFT in our DFT code. rev-vdW-DF2 made the structures and vibrations, from starts that learned potentials proposed, and r²SCAN+rVV10, optB88-vdW and RPBE are single points on those structures. optB88-vdW is close kin to rev-vdW-DF2, so their agreement shows little, and RPBE has no dispersion, so it binds large fragments too weakly. A star marks what is adsorbed. Each fragment is alone in its cell on a clean face, where a film that grows is crowded and rough. Energies are electronic, with no zero-point energy unless they say so. The slab is Al60Cu55, with its lowest 80 atoms held, in a cell of 1.23 nm² by 30 Å, with a dipole correction. Its k-mesh is 2×2 shifted for structures and 3×3 shifted for energies, which are extrapolated from a Gaussian smearing of 0.2 eV. Each energy had a search for lower electronic states. rev-vdW-DF2's also tested for a magnet, and the other methods have spin only where it found one. Wavenumbers are with the slab held still, so by the reduced mass the stretch of a bond to one of its atoms is too low, by up to about half where that atom is much the lighter. Reactants and products are each at their lowest found, and apart, from runs that aren't among those timed here. Atoms count as bonded within 1.22 times the sum of their covalent radii plus 0.1 Å, and hollows of different stacking aren't told apart.", "search": "The learned potential PET-MAD began 32 scans, and refined the lowest. Another learned potential climbed from 32 copies of the lowest tops. DFT tried 2 of the lowest paths, and a lower one may exist. Moves between sites and conformers are taken to be faster than the step. One calculator jumped between all these structures, which is the likely cause of any warning on its trajectory's energy.", "known_errors": ["Against 15 barriers of small molecules on Ru, Rh, Ir and NiAl, derived from measurements (three are those of functionals that match molecular beams, one of them RPBE), the mean absolute error was 0.41 eV (46% of the mean size) in rev-vdW-DF2, 0.50 (55%) in r²SCAN+rVV10, 0.35 (39%) in optB88-vdW and 0.16 (18%) in RPBE. On average rev-vdW-DF2 put the 7 from the gas 0.56 eV (77%) too low, the 5 splittings on the surface 0.29 eV (31%) too low and the 3 recombinations 0.28 eV (22%) too high. In rev-vdW-DF2, 29 differences between them of over 0.2 eV (0.87 on average) were 58% off, and 86% had the right sign. So rev-vdW-DF2 missed our pass mark (0.2 eV and 25%, with differences under 50% off and 85% right in sign). RPBE met it. Trends between faces are barely tested. No measured case had a halogen, a precursor or a large ligand, or was on Mo or a silicide.", "In all 26 whole reactions that were checked against tabulated enthalpies (of metal halides, carbonyls and RuO₄), all four methods put the way from the gaseous precursor to the film too far uphill, by a mean 1.6 to 1.9 eV a molecule (47% to 57% of the mean size). Their spread doesn't show this error, and how it's shared among the steps is unknown.", "A random 162 steps were searched again on PET-MAD alone, about three times as hard and from another seed. In rev-vdW-DF2 its top was over 0.1 eV lower (about 14% of a typical barrier) in 24, and that much higher in 11. Only 10 of the lower ones were converged saddles that lead to the products, and those were at most 0.5 eV lower.", "As a test of the program alone, VASP made r²SCAN+rVV10 single points on the same structures for 1099 steps of smaller fragments without spin. Its barriers differed from our DFT code's by a mean 0.004 eV (0.6% of their mean size), and by at most 0.03."], "outcome": "The top is a saddle that was converged on DFT's forces, with a negative curvature along its mode. DFT relaxations from its two sides gave the structures before and after it. Those could stop at 0.05 eV/Å, so either may be a shelf and no true minimum. It's the highest point of a path of several stages, not all of which DFT followed.", "top_above_the_reactants_eV": {"rev-vdW-DF2": 1.24, "r²SCAN+rVV10": 1.34, "optB88-vdW": 1.27, "RPBE": 1.45, "range": "0.21 eV, 16% of their mean size (0.10 eV without RPBE)"}, "reaction_energy_eV": {"rev-vdW-DF2": -0.15, "r²SCAN+rVV10": 0.16, "optB88-vdW": -0.23, "RPBE": 0.08, "range": "0.39 eV, 252% of their mean size (0.39 eV without RPBE)", "signs": "differ"}, "rates": {"about": "By transition-state theory, at kT/h over the highest in free energy of the top and the two sides, with no tunnelling, diffusion or count of equivalent paths. Where two fragments meet, a constant is per site, and is to be multiplied by both coverages. The adsorbate's atoms vibrate harmonically on a rigid slab, with imaginary modes and those under 50 cm⁻¹ raised to that, which understates the entropy of what is loosely bound.", "°C": [200, 300, 400], "forward": {"rev-vdW-DF2_zero_point_change_to_the_top_eV": -0.04, "rev-vdW-DF2_prefactor_over_the_top_at_300_°C_per_s": "1.1e+11", "log10_rate_constant_per_s": {"rev-vdW-DF2": [-1.6, 0.6, 2.1], "r²SCAN+rVV10": [-2.7, -0.3, 1.3], "optB88-vdW": [-1.9, 0.3, 1.9], "RPBE": [-4.0, -1.4, 0.5], "range": [2.4, 2.0, 1.6], "range_without_RPBE": [1.1, 0.9, 0.8]}}, "backward": {"rev-vdW-DF2_zero_point_change_to_the_top_eV": -0.16, "rev-vdW-DF2_prefactor_over_the_top_at_300_°C_per_s": "7.4e+12", "log10_rate_constant_per_s": {"rev-vdW-DF2": [-0.2, 2.1, 3.8], "r²SCAN+rVV10": [2.1, 4.0, 5.4], "optB88-vdW": [-1.4, 1.1, 2.9], "RPBE": [-0.1, 2.2, 3.8], "range": [3.5, 2.9, 2.5], "range_without_RPBE": [3.5, 2.9, 2.5]}}}, "in_rev-vdW-DF2": {"apart": {"Cu(Cp)*": "Cu to 3 Al and 2 Cu", "H*": "H to 1 Al", "Cu*": "Cu to 3 Al and 2 Cu", "CpH*": "C to 1 Al (×4)"}, "along_the_path": {"before": {"eV_against_the_top_on_the_structures_mesh": -0.6, "parting_Cu1–C2_Å": 2.06, "forming_C10–H12_Å": 3.01, "bonded": "Cu to 1 Al and 1 Cu; C to 1 Al (×2); H to 1 Cu"}, "top": {"eV_against_the_top_on_the_structures_mesh": 0.0, "parting_Cu1–C2_Å": 2.05, "forming_C10–H12_Å": 1.61, "bonded": "Cu to 1 Al and 1 Cu; C to 1 Al (×2)"}, "after": {"eV_against_the_top_on_the_structures_mesh": -0.96, "parting_Cu1–C2_Å": 2.1, "forming_C10–H12_Å": 1.1, "bonded": "Cu to 2 Al and 1 Cu; C to 1 Al (×2)"}}, "at_the_top": {"bonds_to_the_slab_Å": {"Cu1–Al(s)": [2.33], "Cu1–Cu(s)": [2.38], "C6–Al(s)": [2.08], "C8–Al(s)": [2.06]}, "own_bonds_Å": {"Cu1–C2": 2.05, "Cu1–C4": 2.24, "C2–C4": 1.4, "C4–C6": 1.49, "C6–C8": 1.57, "Cu1–C10": 2.18, "C2–C10": 1.46, "C8–C10": 1.51, "Cu1–H12": 1.65}, "bader_charge_e": -1.48, "bader_charges_e": {"Cu1": -0.12, "C2": -0.12, "C4": -0.09, "C6": -0.54, "C8": -0.55, "C10": -0.09}, "work_function_eV": {"clean": 4.09, "with_it": 3.6}, "d_band_centre_of_the_bonded_atoms_when_clean_eV": -3.45, "largest_move_of_a_slab_atom_Å": 0.54, "wavenumbers_cm-1": "997i 66 115 135 142 176 204 264 327 374 535 568 729 762 773 826 846 879 909 942 962 994 1000 1018 1063 1145 1201 1246 1324 1409 1448 2856 2919 3069 3082 3100", "structure_Å": "Cu1 0.00 0.00 1.87; C2 0.96 0.23 3.66; H3 0.25 0.09 4.47; C4 1.26 1.44 3.03; H5 0.83 2.40 3.32; C6 2.42 1.32 2.11; H7 3.27 1.89 2.52; C8 2.74 -0.22 2.09; H9 3.75 -0.44 2.47; C10 1.68 -0.84 2.98; H11 1.83 -1.82 3.45; H12 0.66 -1.51 1.92; Cu(s) 0.02 -1.50 0.02; Al(s) -1.07 0.87 0.00; Al(s) 2.30 2.27 0.26; Al(s) 2.64 -1.12 0.24"}}, "run_times": ["a search for a fragment's poses with the learned potential PET-MAD (126 atoms): 1,090 s on 16 vCPUs (AMD EPYC).", "a search for a step's saddles with the learned potential PET-MAD (127 atoms): 3,089 s on 16 vCPUs (Intel Xeon).", "rev-vdW-DF2 search for a saddle and its ends in our DFT code, with the learned potential PET-MAD choosing the steps (127 atoms): 1,209 s on 16 vCPUs (AMD EPYC).", "rev-vdW-DF2 relaxation of a slab in our DFT code (115 atoms): 109 s on 16 vCPUs (Intel Xeon).", "rev-vdW-DF2 single point on a slab in our DFT code, with a search for lower electronic states, 3 runs (115 to 127 atoms): 36 to 548 s each on 16 vCPUs (AMD EPYC, Intel Xeon).", "r²SCAN+rVV10 single point on a slab in our DFT code, with a search for lower electronic states, 2 runs (115 to 127 atoms): 228 to 253 s each on 16 vCPUs (AMD EPYC).", "optB88-vdW single point on a slab in our DFT code, with a search for lower electronic states, 2 runs (115 to 127 atoms): 135 to 224 s each on 16 vCPUs (Intel Xeon).", "RPBE single point on a slab in our DFT code, with a search for lower electronic states, 2 runs (115 to 127 atoms): 85 to 87 s each on 16 vCPUs (AMD EPYC, Intel Xeon).", "searches for saddles and their ends with a learned potential, and not DFT (127 atoms): 28 s on one shared H100.", "rev-vdW-DF2 force constants of an adsorbate by finite differences in our DFT code, 2 runs (127 atoms): 832 to 1,740 s each on 16 vCPUs (AMD EPYC, Intel Xeon)."]}